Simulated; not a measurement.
{"formula": "LiAg(NO3)2", "space_group": "C2/c", "property": "effective masses", "method": {"name": "r²SCAN without spin–orbit coupling or phonons, as the bare bands' conductivity masses, averaged over each edge's carriers at 300 K", "program": "The DFT code and BoltzTraP2 26.3.1", "known_error": "We have no test on bands as narrow as its holes', whose masses depend strongly on the functional, and whose real carriers often hop as small polarons, while in our tests the electrons' masses of 12 semiconductors were 8% off HSE06's."}, "notes": ["A carrier's mass is the harmonic mean over directions.", "The distance to the next band is the least at one k-point, among the states within 0.1 eV of the edge.", "Coordinates of k are in the reciprocal axes of the conventional cell.", "The remaining notes are on the crystal's structure and ground state.", "r²SCAN puts Cu's and Ag's filled d levels too high, so such a compound's gap is typically 0.8 to 1.5 eV too narrow, and can close."], "values": {"electron_mass_mₑ": 1.9, "electron_masses_by_direction_mₑ": {"at 19° from the normal to the bc plane": 1.2, "along b": 1.8, "at 19° from c": 6.3}, "electron_density_of_states_mass_mₑ": 2.4, "effective_density_of_conduction_states_at_300_K_per_cm3": 9.3e+19, "conduction_bottom_at": "zone-boundary point k = (0, 1, 0)", "distance_to_the_next_conduction_band_eV": 0.7, "hole_mass_mₑ": 8.2, "hole_masses_by_direction_mₑ": {"at 8° from [101]": 5.2, "along b": 9.3, "at 11° from [10−1]": 16}, "hole_density_of_states_mass_mₑ": 9.2, "effective_density_of_valence_states_at_300_K_per_cm3": 7e+20, "valence_top_at": "zone-boundary point k = (0, 1, 0)", "distance_to_the_next_valence_band_eV": 0.09}, "structure": {"cell": {"a": 8.199, "b": 9.785, "c": 5.987, "beta": 104.67}, "sites": [["Li", "4e", 0, 0.096, 0.25], ["Ag", "4e", 0, 0.6399, 0.25], ["N", "8f", 0.2505, 0.1365, 0.7414], ["O", "8f", 0.1193, 0.0827, 0.6172], ["O", "8f", 0.1396, 0.4367, 0.1327], ["O", "8f", 0.2309, 0.2359, 0.2567]], "relaxed_in": "r²SCAN", "starting_structure": "a calculated one from the Alexandria database"}, "ground_state": {"method": "r²SCAN", "program": "dft", "energy_above_hull_meV_per_atom": 35, "magnetic_order": "none"}, "run_times": {"this_property": ["r²SCAN single point with band energies, 5 runs (20 atoms, 40 k-points): from 6 s (bands at 78 k-points) to 30 s (bands at 272 k-points) on 16 vCPUs (Intel Xeon), summing to 77 s.", "BoltzTraP2, band interpolation and Boltzmann transport (20 atoms, 5 bands, 510 irreducible k-points): 7 s on 4 vCPUs (AMD EPYC).", "Together these used 21 vCPU-minutes."]}}